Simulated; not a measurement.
{"formula": "KYbSiS4", "space_group": "P2_1", "property": "relaxed structure and ground state", "method": {"name": "PBEsol", "program": "dft", "in_general": "The crystal is relaxed with density functional theory in a plane-wave PAW code, using PBEsol, a GGA functional, with spin. DFT starts from a learned potential's guess (PET-MAD or PET-OMat) where that lies near the starting structure, and from the starting structure too where the guess goes far. A few collinear magnetic orders are tried wherever a moment survives, and the relaxation keeps the starting symmetry unless such an order lowers it. All this is at 0 K, for perfectly ordered crystals, without zero-point energy, spin–orbit coupling, a Hubbard U or long-range dispersion forces.", "caveats": ["PBEsol puts Yb's filled 4f levels too high, which narrows the gap of a compound of divalent Yb or closes it, and its volume can be 10% too small.", "The ground state's runs didn't search the filling of the open d or f shell, so a state of lower energy, perhaps with a gap, may have been missed."]}, "notes": ["PBEsol puts Yb's filled 4f levels too high, which narrows the gap of a compound of divalent Yb or closes it, and its volume can be 10% too small."], "caution": "Some of these results are doubtful; see the notes after them.", "values": {"volume_Å3_per_atom": 23.82, "density_g_per_cm3": 3.67, "formation_energy_eV_per_atom": -1.287, "band_gap_eV": 0.0, "magnetic_order": "ferromagnetic", "net_spin_moment_μB_per_formula_unit": 0.93, "largest_atomic_spin_moment_μB": 0.56}, "structure": {"cell": {"a": 6.358, "b": 6.426, "c": 8.575, "beta": 107.84}, "sites": [["K", "2a", 0.2314, 0, 0.4358], ["Yb", "2a", 0.2688, 0.9699, 0.9475], ["Si", "2a", 0.2774, 0.515, 0.1748], ["S", "2a", 0.0733, 0.5709, 0.9317], ["S", "2a", 0.082, 0.5163, 0.3327], ["S", "2a", 0.4735, 0.2495, 0.7778], ["S", "2a", 0.4784, 0.2432, 0.2031]], "relaxed_in": "PBEsol", "starting_structure": "a measured one from the Crystallography Open Database", "before_relaxation": {"space_group": "P2_1", "cell": {"a": 6.316, "b": 6.557, "c": 8.571, "beta": 108.09}, "sites": [["K", "2a", 0.2301, 0, 0.4358], ["Yb", "2a", 0.2693, 0.9786, 0.9505], ["Si", "2a", 0.2821, 0.5157, 0.174], ["S", "2a", 0.0746, 0.5715, 0.931], ["S", "2a", 0.0833, 0.5148, 0.3298], ["S", "2a", 0.4751, 0.2507, 0.7815], ["S", "2a", 0.4825, 0.2515, 0.2002]]}}, "measured": ["Measured at 298 K: a = 6.316 Å, b = 6.557 Å, c = 8.571 Å and β = 108.09° (Zeitschrift für Kristallographie - New Crystal Structures 220, 293, 2005; COD 8102900). The relaxed volume is 1.2% smaller. In the measured cell, the relaxed fractional coordinates put every atom within 0.06 Å of its measured place."], "notes_on_the_results": {"notes": ["Relaxed KYbSiS₄: space group P2_1, 14 atoms in the primitive cell, 23.82 Å³ per atom, 3.67 g/cm³", "Neighbours: K has 8 S at 3.19 to 3.50 Å. Yb has 7 S at 2.75 to 2.86 Å. Si has 4 S (1 at 2.10, 1 at 2.12 and 2 at 2.13 Å) [SiS₄ tetrahedron, angles 100 to 115°]. S1 has 1 Si at 2.12 Å, 2 Yb at 2.76 and 2.83 Å and 1 K at 3.19 Å. S2 has 1 Si at 2.10 Å, 1 Yb at 2.75 Å and 3 K (1 at 3.22, 1 at 3.29 and 1 at 3.49 Å). S3 and S4 have 1 Si at 2.13 Å, 2 Yb at 2.76 to 2.86 Å and 2 K at 3.28 to 3.50 Å. The shortest Yb–Si distance is 3.32 Å and K–Si 3.81 Å.", "DFT ends in this structure both from the starting structure and from a learned potential's guess.", "Formation energy: −1.287 eV per atom, from bcc K (space group Im-3m), fcc Yb (space group Fm-3m), Si (space group Fd-3m) and orthorhombic S₈ (space group Fddd).", "Magnetism: undecided, since the lowest states are too close to rank with confidence. One has opposed spins and no net moment, and the results here are for another, which is ferromagnetic, with a net moment of 0.93 μB per formula unit (μ₀M = 0.065 T). The moments within atomic spheres, whose radii are about 0.4 of each atom's shortest bond and so grow with it, are Yb 0.56, S1 0.05, S2 0.03, S3 0.06, S4 0.06 μB.", "This is the lowest state found from 11 collinear starts. On the structure relaxed from parallel spins, rougher runs with fewer k-points give the states these energies in meV per Yb, by the share of Yb–Yb pairs that are opposed: parallel, 0; none at 4.26 Å, none at 4.97 Å, none at 6.36 Å and all at 8.05 Å, +1.1; half at 4.26 Å, half at 4.97 Å, none at 6.36 Å and half at 8.05 Å, +1.6; none at 4.26 Å, all at 4.97 Å, all at 6.36 Å and none at 8.05 Å, +4.1; all at 4.26 Å, all at 4.97 Å, none at 6.36 Å and all at 8.05 Å, +5.8. With the full k-points, and relaxed only where that promised a gain, the best other state lies 1.1 meV per Yb higher. The list leaves out further states, from +4.6 up.", "Band gap (PBEsol): none, so it is a metal. The density of states at the Fermi level, averaged over about 0.1 eV, is 1.04 per eV per atom. Its spin polarisation is 79%, in favour of the minority spin. It is on the verge of being a half-metal, and isn't counted as one: the majority spin has a gap of 3.02 eV, with the Fermi level within 0.05 eV of its lower edge."]}, "run_times": {"this_calculation": ["PBEsol single point, 5 runs (14 atoms): from 17 s (96 k-points, light settings) to 87 s (96 k-points, spin-polarised, light settings) on 4 vCPUs (AMD EPYC), summing to 4.0 min.", "PBEsol single point, 13 runs (spin-polarised): from 18 s (28 atoms, 48 k-points, light settings) to 2.4 min (28 atoms, 60 k-points, light settings) on 16 vCPUs, summing to 11 min.", "PBEsol relaxation, 3 runs (14 atoms, spin-polarised): from 57 s (48 k-points, 7 steps) to 4.9 min (120 k-points, 19 steps) on 16 vCPUs (AMD EPYC), summing to 7.0 min.", "PBEsol single point with band energies, 2 runs (14 atoms, 280 k-points, spin-polarised): 51 s (bands at 37 k-points) and 88 s (bands at 216 k-points) on 16 vCPUs (AMD EPYC).", "Together these used 5.8 vCPU-hours."]}}